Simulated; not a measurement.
{"property": "hyperfine couplings of a paramagnetic defect, as ESR and ENDOR would see them", "host": "bixbyite Y₂O₃", "formula": "Y2O3", "defect": "a vacancy of Y next to an interstitial H", "symbol": "v_Y–H_i", "charge": -1, "spin_S": "1/2", "lies_on": "site 2 of Y's 2 kinds (6 O at a mean 2.28 Å in the crystal)", "method": "Every coupling is calculated by DFT, and not measured, in the plane-wave PAW program VASP 6.6.1 (a patched build), with the tensors as in Szász, Hornos, Marsman and Gali (Phys. Rev. B 88, 075202). Each is under its method's name: the screened hybrid HSE06; DD-PBE0, an unscreened hybrid with a share of 1/ε∞ = 0.267 of exact exchange (with ε∞ from r²SCAN in our DFT code); the meta-GGA r²SCAN; or the GGA PBEsol. With less exact exchange a trapped carrier tends to spread further. The cell has 160 sites, on r²SCAN's lattice from our DFT code, with the Γ point alone, a cutoff of 400 eV and the PAW files H, O and Y_sv. The starting structure and the spin came from an earlier search over sites, shapes and spins, in r²SCAN and HSE06 in our DFT code. HSE06 relaxed it at that spin, aiming at forces under 0.05 eV/Å. Each method was then made self-consistent at that one structure and spin, from HSE06's orbitals. The contact term includes VASP's perturbative term for the core's polarisation at O, which VASP finds with a GGA's potential in every method. It leaves out the frozen core's polarisation at Y. The calculation is scalar-relativistic, with no spin–orbit coupling, and so has no g shift and no orbital term. It has no vibrations either. Nuclear spins, moments and abundances are from EasySpin's table, after Stone (IAEA INDC(NDS)-0658 and 0650).", "lab_check": "For nuclei other than transition-metal guests' own, the method passed its check against 73 measured couplings of 45 centres: HSE06's median error in a coupling's size was 7%, with 65 within 30%. DD-PBE0's was 7%, r²SCAN's 10% and PBEsol's 19%. HSE06's median error in 16 measured quadrupole couplings' sizes was 8%, and 58 of 71 centres had the point group of their source's model. Signs weren't checked, and many of the measured values were read from abstracts or from others' tables. Another 8 measured centres have no finished calculation.", "known_error": "In tests in HSE06 on a few centres, the largest coupling of the atom with the most spin changed by up to 7% in a cell twice as large (5 centres, in SiC, AlN, Si₃N₄ and HfO₂), by up to 3% with a higher cutoff and finer grids (9 centres), and by under 1% when relaxed further (10). In the first two of those tests, weaker couplings changed by up to 11% and 6%. All of those were at the Γ point. For five more centres in smaller cells of InGaZnO₄, In₂O₃ and ZnO, three of them at a mean-value point, the higher cutoff and finer grids changed none by over 4%. In narrower gaps the spin reaches further, and the errors are larger: for Se⁺ in Si, in PBEsol, 512 sites on a mesh changed the nearest Si's coupling by about 20%, and a weaker one by over a factor of two. Each PAW file was tested on a few small radicals or free ions, against all-electron X2C in PySCF in the same functional, with the coupling's operator by our own code. Each isotope below has VASP's error in a for the worst test with s-like spin, and for the worst with pure p or d spin, whose a comes from polarisation alone, where there was such a test. Those errors are percentages of the all-electron HSE06 value, and a positive one lies on the side away from zero. With p or d spin, much of r²SCAN's and PBEsol's difference from HSE06 in a is this error in the core's treatment, so b and the atoms' spins compare the functionals more fairly. The field gradients weren't tested in that way. Quadrupole couplings of B, Zn, Ga, Ge and In may be somewhat off. Searching 61 defects again, with three times the random moves, found a lower state at 7 of their 183 stable charges (4%).", "definitions": "Couplings are for H = S·A·I, with the state's whole spin S, and include the sign of the isotope's magnetic moment. The isotropic part a is the contact term. The axial part b is half of the dipolar principal value of largest size, so an axial tensor has a + 2b along its axis and a − b across it. At g = 2, 28.0 MHz splits a line by 1 mT. Vzz is the electric field gradient's principal value of largest size, and η is |Vxx − Vyy|/|Vzz|. In the methods other than HSE06, b and Vzz are from the principal values whose axes lie nearest to HSE06's. An atom's spin is the net spin, in electrons, of all the space that is nearer to it than to any other atom, so a vacancy's is shared among its neighbours. The parts by angular momentum are those within its PAW sphere, which misses much of a diffuse orbital and can take in some of a neighbour's. Places are in Å from the defect's middle. They and the axes are in the Cartesian frame of the primitive cell below. A small v is a vacancy.", "notes": ["In the search this charge was never the lowest, at any Fermi level in the gap, so it would be seen only out of equilibrium, as after light or irradiation."], "structure_in_HSE06": {"in_words": "One H lies between the sites, with 1 O at 0.97 Å. A 6-fold site of Y is empty, 1.35 Å from the H.", "atoms_as_element_x_y_z_spin": ["H 0.60 -0.21 -0.23 0.00", "O 1.03 -0.78 -0.88 0.00", "O 1.08 1.33 1.47 0.02", "O -1.59 -1.31 2.06 0.02", "O -1.61 1.76 -1.62 0.02", "O -2.02 1.92 1.60 0.88", "O -2.01 -1.48 -1.20 0.00", "Y 2.43 -2.48 -0.10 0.00", "Y 2.42 0.25 -2.46 0.00", "Y -0.33 -2.09 -2.40 0.00"]}, "spin_on_all_atoms_by_element": {"HSE06": {"H": 0.0, "O": 1.03, "Y": -0.03}, "DD-PBE0": {"H": 0.0, "O": 1.02, "Y": -0.03}, "r²SCAN": {"H": 0.0, "O": 1.03, "Y": -0.03}, "PBEsol": {"H": 0.0, "O": 1.02, "Y": -0.02}}, "isotopes": {"¹H": {"I": "1/2", "γ/2π_MHz/T": 42.577, "natural_abundance_percent": 99.9885, "tests_on_radicals": {"with s-like spin": {"all_electron_a_in_HSE06_MHz": 1440, "VASP's_error_percent": {"HSE06": 0, "r²SCAN": 1, "PBEsol": 0}}}}, "¹⁷O": {"I": "5/2", "γ/2π_MHz/T": -5.774, "Q_barn": -0.0256, "natural_abundance_percent": 0.038, "tests_on_radicals": {"with s-like spin": {"all_electron_a_in_HSE06_MHz": -275, "VASP's_error_percent": {"HSE06": 3, "r²SCAN": 15, "PBEsol": 6}}, "with pure p spin": {"all_electron_a_in_HSE06_MHz": -58.8, "VASP's_error_percent": {"HSE06": 5, "r²SCAN": 69, "PBEsol": 19}}, "VASP's_error_in_b_in_HSE06_percent": 2}}, "⁸⁹Y": {"I": "1/2", "γ/2π_MHz/T": -2.095, "natural_abundance_percent": 100.0, "tests_on_radicals": {"with pure d spin": "none", "with s-like spin": {"all_electron_a_in_HSE06_MHz": -782, "VASP's_error_percent": {"HSE06": 3, "r²SCAN": 4, "PBEsol": 3}}, "VASP's_error_in_b_in_HSE06_percent": 8}}}, "about_the_shells": "No symmetry was imposed on the runs. The approximate point group has those of the crystal's operations that keep the nearby atoms within 0.07 Å (0.2 Å in a flexible network, if its bonds match), and the main spins and their couplings within 15%, in HSE06 or on a mesh if one was run. Spins and tensors are averaged over it, since the supercell and its k-point often have less symmetry than the defect. Where they split like nuclei by more than that, the group found is too low. A shell is the nuclei of one element that lie about as far from the defect's middle and whose principal values match within about 5% of the largest, by symmetry or by chance. Its values are their mean, and its place, neighbours and axis are those of one of them. Only the defect's own atoms, those with the most spin and the most strongly coupled are given, and none that lies nearly as close to the defect's image in the next cell. The values are for one frozen structure, whose spin can be gathered on fewer atoms than ESR finds. A real centre that hops or tunnels between like distortions shows their average, and one on another of the host's sites may differ.", "approximate_point_group": "C1", "shells": [{"nucleus": "¹H", "count": 1, "role": "the defect's own", "place_Å": "0.60 -0.21 -0.23", "from_the_nearest_atom_with_the_most_spin_Å": 3.84, "neighbours": "1 O at 0.97 Å", "spin_on_each_atom": {"HSE06": -0.001, "DD-PBE0": -0.001, "r²SCAN": -0.001, "PBEsol": -0.001}, "isotropic_a_MHz": {"HSE06": 0.01, "DD-PBE0": 0.0, "r²SCAN": 0.0, "PBEsol": -0.04}, "axial_b_MHz": {"HSE06": 1.34, "DD-PBE0": 1.35, "r²SCAN": 1.21, "PBEsol": 1.01}, "principal_values_in_HSE06_MHz": [2.68, -1.43, -1.23], "axis_of_b_in_HSE06": "0.66 -0.57 -0.49"}, {"nucleus": "¹⁷O", "count": 1, "role": "the one with the most spin in HSE06", "place_Å": "-2.02 1.92 1.60", "neighbours": "3 Y at 2.29 to 2.39 Å", "spin_on_each_atom": {"HSE06": 0.883, "DD-PBE0": 0.894, "r²SCAN": 0.783, "PBEsol": 0.622}, "spin_in_its_sphere_in_HSE06": {"s": 0.012, "p": 0.69}, "isotropic_a_MHz": {"HSE06": -42.3, "DD-PBE0": -43.5, "r²SCAN": -87.2, "PBEsol": -21.0}, "core's_part_of_a_in_HSE06_MHz": 108, "axial_b_MHz": {"HSE06": -127, "DD-PBE0": -129, "r²SCAN": -115, "PBEsol": -88.8}, "principal_values_in_HSE06_MHz": [-297, 85.6, 84.1], "axis_of_b_in_HSE06": "-0.58 0.64 0.51", "quadrupole_coupling_eQVzz/h_MHz": {"HSE06": -15.3, "DD-PBE0": -15.5, "r²SCAN": -13.5, "PBEsol": -9.94}, "η_in_HSE06": 0.04}, {"nucleus": "¹⁷O", "count": 1, "place_Å": "-3.92 3.99 1.48", "from_the_nearest_atom_with_the_most_spin_Å": 2.81, "neighbours": "4 Y at 2.28 to 2.35 Å", "spin_on_each_atom": {"HSE06": 0.063, "DD-PBE0": 0.059, "r²SCAN": 0.089, "PBEsol": 0.11}, "spin_in_its_sphere_in_HSE06": {"s": 0.002, "p": 0.059}, "isotropic_a_MHz": {"HSE06": -13.6, "DD-PBE0": -13.5, "r²SCAN": -18.1, "PBEsol": -10.2}, "core's_part_of_a_in_HSE06_MHz": 9.43, "axial_b_MHz": {"HSE06": -11.2, "DD-PBE0": -10.5, "r²SCAN": -14.9, "PBEsol": -16.9}, "principal_values_in_HSE06_MHz": [-35.9, -2.49, -2.37], "axis_of_b_in_HSE06": "-0.65 0.73 -0.23", "quadrupole_coupling_eQVzz/h_MHz": {"HSE06": 1.01, "DD-PBE0": 0.98, "r²SCAN": 1.27, "PBEsol": 1.3}, "η_in_HSE06": 0.9}, {"nucleus": "¹⁷O", "count": 1, "place_Å": "1.08 1.33 1.47", "from_the_nearest_atom_with_the_most_spin_Å": 3.16, "neighbours": "3 Y at 2.19 to 2.21 Å and 1 H at 2.34 Å", "spin_on_each_atom": {"HSE06": 0.025, "DD-PBE0": 0.022, "r²SCAN": 0.046, "PBEsol": 0.066}, "spin_in_its_sphere_in_HSE06": {"s": 0.001, "p": 0.023}, "isotropic_a_MHz": {"HSE06": -4.56, "DD-PBE0": -4.44, "r²SCAN": -7.62, "PBEsol": -4.33}, "core's_part_of_a_in_HSE06_MHz": 3.68, "axial_b_MHz": {"HSE06": -4.41, "DD-PBE0": -4.05, "r²SCAN": -7.47, "PBEsol": -9.84}, "principal_values_in_HSE06_MHz": [-13.4, -0.23, -0.07], "axis_of_b_in_HSE06": "0.96 0.07 0.29", "quadrupole_coupling_eQVzz/h_MHz": {"HSE06": -0.82, "DD-PBE0": -0.81, "r²SCAN": -1.08, "PBEsol": -1.21}, "η_in_HSE06": 0.13}, {"nucleus": "¹⁷O", "count": 2, "place_Å": "-1.61 1.76 -1.62", "from_the_nearest_atom_with_the_most_spin_Å": 3.25, "neighbours": "3 Y at 2.15 to 2.19 Å", "spin_on_each_atom": {"HSE06": 0.019, "DD-PBE0": 0.017, "r²SCAN": 0.037, "PBEsol": 0.063}, "spin_in_its_sphere_in_HSE06": {"p": 0.018}, "isotropic_a_MHz": {"HSE06": -2.82, "DD-PBE0": -2.71, "r²SCAN": -5.49, "PBEsol": -3.49}, "core's_part_of_a_in_HSE06_MHz": 2.83, "axial_b_MHz": {"HSE06": -3.4, "DD-PBE0": -3.12, "r²SCAN": -6.02, "PBEsol": -9.18}, "principal_values_in_HSE06_MHz": [-9.62, 0.68, 0.48], "axis_of_b_in_HSE06": "0.20 -0.28 0.94", "quadrupole_coupling_eQVzz/h_MHz": {"HSE06": -1.44, "DD-PBE0": -1.44, "r²SCAN": -1.87, "PBEsol": -2.03}, "η_in_HSE06": 0.78}, {"nucleus": "⁸⁹Y", "count": 1, "place_Å": "-2.92 2.87 -0.28", "from_the_nearest_atom_with_the_most_spin_Å": 2.29, "neighbours": "6 O at 2.19 to 2.31 Å", "spin_on_each_atom": {"HSE06": -0.01, "DD-PBE0": -0.01, "r²SCAN": -0.012, "PBEsol": -0.011}, "spin_in_its_sphere_in_HSE06": {"s": -0.002, "p": -0.007, "d": -0.012}, "isotropic_a_MHz": {"HSE06": 7.62, "DD-PBE0": 7.68, "r²SCAN": 8.05, "PBEsol": 6.32}, "axial_b_MHz": {"HSE06": 0.18, "DD-PBE0": 0.2, "r²SCAN": 0.19, "PBEsol": 0.07}, "principal_values_in_HSE06_MHz": [7.99, 7.54, 7.33], "axis_of_b_in_HSE06": "0.65 -0.63 0.43"}, {"nucleus": "⁸⁹Y", "count": 1, "place_Å": "-0.16 2.50 2.89", "from_the_nearest_atom_with_the_most_spin_Å": 2.34, "neighbours": "6 O at 2.21 to 2.35 Å", "spin_on_each_atom": {"HSE06": -0.007, "DD-PBE0": -0.007, "r²SCAN": -0.009, "PBEsol": -0.008}, "spin_in_its_sphere_in_HSE06": {"s": -0.001, "p": -0.005, "d": -0.009}, "isotropic_a_MHz": {"HSE06": 6.25, "DD-PBE0": 6.28, "r²SCAN": 6.8, "PBEsol": 5.47}, "axial_b_MHz": {"HSE06": 0.16, "DD-PBE0": 0.18, "r²SCAN": 0.18, "PBEsol": 0.09}, "principal_values_in_HSE06_MHz": [6.58, 6.19, 5.98], "axis_of_b_in_HSE06": "0.73 -0.02 0.69"}, {"nucleus": "⁸⁹Y", "count": 1, "place_Å": "-2.91 0.13 2.91", "from_the_nearest_atom_with_the_most_spin_Å": 2.39, "neighbours": "6 O at 2.12 to 2.39 Å", "spin_on_each_atom": {"HSE06": -0.006, "DD-PBE0": -0.006, "r²SCAN": -0.008, "PBEsol": -0.007}, "spin_in_its_sphere_in_HSE06": {"s": -0.001, "p": -0.004, "d": -0.007}, "isotropic_a_MHz": {"HSE06": 5.12, "DD-PBE0": 5.14, "r²SCAN": 5.61, "PBEsol": 4.52}, "axial_b_MHz": {"HSE06": 0.26, "DD-PBE0": 0.27, "r²SCAN": 0.29, "PBEsol": 0.15}, "principal_values_in_HSE06_MHz": [5.63, 4.96, 4.77], "axis_of_b_in_HSE06": "-0.37 -0.60 0.70"}], "agreement_between_methods": {"about": "Each is against HSE06. The overlap is 1 − Σ|s − s′|/Σ(|s| + |s′|) over all atoms, and is 1 where their spins are the same. The counts and the mean are over the shells above that have a principal value of 5 MHz or more in HSE06, and the mean is of the changes' sizes, in the principal value whose axis lies nearest to that of HSE06's largest. DD-PBE0 has nearly HSE06's share of exact exchange in this host, so their agreement is little test.", "DD-PBE0": {"overlap_of_the_atoms'_spins": 0.99, "shells_with_the_same_sign_of_a": "7 of 7", "same_strongest_shell": true, "mean_change_in_the_largest_principal_value_percent": 3}, "r²SCAN": {"overlap_of_the_atoms'_spins": 0.9, "shells_with_the_same_sign_of_a": "7 of 7", "same_strongest_shell": true, "mean_change_in_the_largest_principal_value_percent": 31}, "PBEsol": {"overlap_of_the_atoms'_spins": 0.75, "shells_with_the_same_sign_of_a": "7 of 7", "same_strongest_shell": true, "mean_change_in_the_largest_principal_value_percent": 44}}, "host_crystal": {"space_group": "Ia-3", "primitive_cell_Å": ["5.3045 5.3045 5.3045", "5.3045 -5.3045 -5.3045", "-5.3045 5.3045 -5.3045"], "supercell_matrix": [[-1, 1, 0], [0, -1, 1], [1, 2, 1]], "nearest_image_Å": 15}, "run_times": ["a rough start in PBEsol or PBEsol+U, an HSE06 relaxation, and the couplings in HSE06 and then in the three other methods, in VASP (160 atoms): 5,274 s on 32 vCPUs (Intel Xeon)."]}